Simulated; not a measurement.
{"material": "amorphous SiO₂/largely crystalline HfO₂ with an oxide layer of 50% Ga and 50% Sn, at 3.6×10¹⁴ cations/cm²", "family": "thinner and thicker dipole layers between amorphous silica and largely crystalline hafnia", "design": {"dopant": "Sn", "codopant": "Ga", "share": 50, "cations": 4}, "added_cations_1e14_per_cm2": {"Ga": 1.81, "Sn": 1.81}, "method": "Learned potentials made this structure. NEP89 quenched the two films, and PET-MAD relaxed them, and then, with every mass set to 25 u, melted the middle of the stack at 5000 K, held it at 3200 K for 4.5 ps, cooled it to 1400 K in 9 ps and then to 100 K, and relaxed it. r²SCAN at 500 eV (PAW, Γ point, dipole correction) then relaxed it for up to 12 steps, towards 0.12 eV/Å. Atoms tagged 0 stayed where the potentials put them, and those tagged 2 moved as one body. The undoped stacks' and crystalline oxides' values were calculated beforehand in the DFT code, with the same PAW files. A threshold shift is the vacuum step of a blank, which is the same stack with a layer of HfO₂, less this stack's. The blank's layer has as many cations as this one. What HSE06 adds to the blank is taken from a blank with eight. No cell was tested for whether bonds still join the silica to the hafnia.", "check_against_measurements": "At this dose the method failed its check. With La, Al and Y, mean shifts from the blank were 0.165 V off, where predicting no shift gives 0.166, though the three came out in the measured order. From the stack with no layer, which wasn't the check's zero, they were 0.05 V off. The measured values were interpolated or scaled from other doses, and the other elements and quantities are unchecked at this one. No measured shift was compared for Ga. No measured shift was compared for Sn.", "limits": "There is no silicon channel, gate metal or fixed charge, and the layer was put at the interface by hand. The potentials have no explicit long-range electrostatics. PET-MAD's energies favour large dipoles more than r²SCAN's do, so it probably exaggerates differences between layers. The slab's free faces can set its gap. The melt's height is fixed by an assumed volume for each oxide, which the added thickness mostly repeats.", "note": "This is one small glass. Its step scatters from glass to glass by 0.6 to 1.2 V, depending on the layer, so only the mean of many is a prediction. A state's shares are as the DFT code divides it among the atoms, and another division would give other shares.", "zero_of_the_shifts": "The blank only adds HfO₂ to HfO₂, which should shift nothing, yet its vacuum step lies 0.21 ± 0.05 V from that of the stack with no layer, for an unknown cause. So the zero of these shifts is unsure by about that much, and those from the blank were mostly more negative than the measured ones.", "threshold_shift_of_all_cells_V": {"mean": 0.028, "standard_error": 0.079, "cells": 119, "mean_from_the_stack_with_no_layer": 0.277}, "r2SCAN": {"vacuum_step_hafnia_less_silica_eV": -2.474, "slab_gap_eV": 3.618, "highest_filled_state_shares": {"O": 0.96, "Si": 0.03, "Hf": 0.0, "Ga": 0.01, "Sn": 0.0}, "lowest_empty_state_shares": {"O": 0.57, "Si": 0.03, "Hf": 0.1, "Ga": 0.03, "Sn": 0.27}, "threshold_shift_V": 1.063, "largest_force_left_eV_per_angstrom": 0.053, "dopants": {"Ga": {"effective_coordination_number": 3.66, "oxygen_bond_angstrom": 1.857, "share_of_its_oxygens_on_Si": 0.43, "share_of_its_oxygens_on_Hf": 0.43}, "Sn": {"effective_coordination_number": 4.63, "oxygen_bond_angstrom": 2.022, "share_of_its_oxygens_on_Si": 0.3, "share_of_its_oxygens_on_Hf": 0.5}}, "Si_O_Si_bridges": 41, "oxygens_on_one_Si": 15, "O_O_bonds": 0}, "structure_from_the_learned_potentials": {"cell_angstrom": [10.5, 10.5, 28.0], "elements": "O Si O Si O O Si Si O Si O Si O O O O Si O O O O Si Si O O O Si O O O O O Si O O O O Si O O O O Si O O Si Si Si O O O Si O O Si O O O O O O Si Si O O O O O Si Si Si Si O Hf O O Hf O O O Hf Hf O O O Hf O Hf O Hf O O Hf O O O O Hf O O O O O Hf Hf O O Hf Hf O O Hf Hf O Hf O O Hf O O O O O O O O Hf O Hf O Hf O O O O O O Hf O O O Hf Hf Hf O O Ga O Sn Sn O Ga O O O", "tags": "00111000011111000101011110011001010101110110101111110011011000000000001111222222211212111121222212111111212122222222212111122221112212121111211111111111111", "positions_angstrom": [[10.264, 2.8, 5.476], [2.263, 7.018, 7.02], [6.238, 7.64, 11.869], [8.96, 2.293, 15.45], [3.986, 7.397, 10.699], [3.798, 2.827, 8.265], [10.419, 5.594, 7.516], [8.931, 3.667, 5.985], [3.517, 6.931, 6.017], [7.987, 3.894, 17.945], [4.796, 9.764, 10.834], [3.992, 2.671, 9.847], [7.192, 5.037, 12.193], [7.172, 0.133, 10.662], [2.628, 7.058, 8.601], [5.298, 7.05, 7.841], [6.586, 6.3, 8.433], [7.891, 1.041, 15.437], [7.691, 7.498, 8.498], [8.613, 6.746, 10.764], [1.378, 5.684, 6.837], [1.942, 2.371, 11.988], [4.765, 8.387, 11.684], [9.151, 2.304, 9.901], [0.29, 0.348, 10.883], [4.754, 1.205, 6.324], [3.985, 2.627, 6.661], [5.255, 1.704, 10.028], [6.155, 2.09, 13.341], [5.816, 10.239, 8.294], [1.142, 0.468, 6.106], [2.315, 3.386, 15.293], [9.658, 3.0, 8.546], [6.346, 9.864, 13.638], [2.437, 2.69, 6.112], [4.202, 5.512, 12.873], [10.167, 6.987, 8.292], [7.094, 6.325, 11.26], [2.698, 2.034, 10.589], [3.842, 8.602, 13.035], [7.506, 3.908, 5.198], [1.458, 8.403, 10.594], [5.777, 0.17, 9.886], [3.308, 9.922, 7.416], [0.396, 2.714, 11.755], [5.055, 7.336, 6.254], [0.484, 9.558, 9.96], [9.03, 7.51, 9.377], [6.338, 5.798, 9.923], [8.834, 1.308, 12.447], [9.495, 8.972, 9.79], [3.33, 4.917, 11.64], [1.452, 8.335, 6.512], [1.031, 9.946, 8.513], [2.479, 7.209, 10.185], [4.202, 4.132, 10.525], [5.306, 8.948, 6.03], [2.142, 5.804, 10.943], [6.503, 6.382, 14.402], [5.923, 6.235, 5.388], [10.247, 4.506, 8.698], [1.723, 9.815, 7.091], [6.281, 4.722, 5.96], [6.855, 5.044, 7.449], [4.933, 3.802, 6.032], [8.547, 2.899, 7.368], [9.44, 5.187, 6.295], [0.447, 2.175, 7.961], [0.943, 2.064, 6.391], [4.836, 10.209, 6.989], [3.117, 8.351, 14.498], [9.82, 1.622, 11.239], [7.776, 7.882, 18.7], [0.828, 9.523, 17.128], [0.746, 6.47, 22.738], [0.741, 8.911, 22.8], [9.496, 2.523, 22.377], [2.492, 6.519, 20.779], [4.242, 6.468, 22.736], [2.493, 1.271, 20.795], [2.492, 7.765, 22.368], [6.094, 1.573, 18.699], [10.486, 1.792, 15.124], [9.492, 9.244, 20.986], [4.896, 4.152, 15.178], [5.995, 2.523, 22.377], [4.207, 0.248, 19.064], [8.008, 9.458, 17.413], [8.244, 3.575, 14.744], [2.635, 6.571, 18.514], [5.99, 6.523, 20.779], [2.23, 0.642, 17.087], [0.745, 5.106, 21.261], [2.493, 3.989, 20.98], [7.744, 8.912, 22.802], [0.743, 3.668, 22.796], [7.955, 2.738, 19.202], [9.493, 7.767, 22.37], [0.781, 2.705, 18.787], [4.715, 8.142, 18.299], [7.719, 0.211, 19.124], [2.234, 1.281, 13.128], [4.178, 2.711, 18.39], [9.4, 6.483, 18.53], [4.243, 10.358, 21.278], [2.335, 8.448, 17.842], [9.496, 6.519, 20.783], [4.702, 4.365, 17.209], [7.744, 10.359, 21.28], [5.995, 3.994, 20.982], [7.744, 1.226, 22.754], [2.494, 2.521, 22.378], [0.743, 10.358, 21.278], [9.497, 3.989, 20.978], [7.746, 5.106, 21.259], [0.746, 1.224, 22.754], [4.241, 8.91, 22.798], [9.656, 1.548, 18.721], [4.244, 1.224, 22.753], [5.994, 5.804, 17.1], [4.285, 5.453, 19.13], [6.496, 3.26, 17.418], [0.786, 0.047, 19.128], [5.994, 9.248, 20.99], [7.747, 3.668, 22.792], [5.994, 1.275, 20.795], [5.992, 7.766, 22.368], [7.638, 5.225, 19.176], [6.639, 4.506, 13.988], [7.402, 8.596, 15.871], [4.243, 5.105, 21.261], [2.492, 9.244, 20.987], [9.97, 8.081, 17.406], [9.494, 1.27, 20.797], [3.03, 5.527, 16.84], [7.741, 6.471, 22.732], [2.405, 6.896, 14.537], [2.446, 1.696, 18.804], [0.812, 5.863, 18.983], [6.047, 0.129, 17.172], [4.242, 3.666, 22.794], [1.995, 1.506, 15.05], [4.071, 9.736, 17.205], [6.068, 6.812, 18.721], [9.641, 0.152, 17.202], [2.02, 9.413, 15.203], [6.251, 8.141, 14.578], [8.987, 2.696, 17.082], [3.138, 5.049, 14.602], [5.973, 0.886, 14.942], [8.924, 5.088, 17.252], [7.126, 0.757, 12.371], [4.476, 8.492, 15.475], [4.12, 0.826, 15.58], [2.516, 3.809, 12.548]]}, "structure_after_r2SCAN": {"cell_angstrom": [10.5, 10.5, 28.0], "elements": "O Si O Si O O Si Si O Si O Si O O O O Si O O O O Si Si O O O Si O O O O O Si O O O O Si O O O O Si O O Si Si Si O O O Si O O Si O O O O O O Si Si O O O O O Si Si Si Si O Hf O O Hf O O O Hf Hf O O O Hf O Hf O Hf O O Hf O O O O Hf O O O O O Hf Hf O O Hf Hf O O Hf Hf O Hf O O Hf O O O O O O O O Hf O Hf O Hf O O O O O O Hf O O O Hf Hf Hf O O Ga O Sn Sn O Ga O O O", "tags": "00111000011111000101011110011001010101110110101111110011011000000000001111222222211212111121222212111111212122222222212111122221112212121111211111111111111", "positions_angstrom": [[10.264, 2.8, 5.476], [2.263, 7.018, 7.02], [6.407, 7.606, 11.843], [9.826, 2.392, 15.444], [4.094, 7.55, 10.655], [3.798, 2.827, 8.265], [10.419, 5.594, 7.516], [8.931, 3.667, 5.985], [3.517, 6.931, 6.017], [8.949, 4.108, 17.928], [5.068, 9.85, 10.894], [4.119, 2.718, 9.823], [7.341, 4.948, 12.133], [7.38, 0.257, 10.532], [2.628, 7.058, 8.601], [5.298, 7.05, 7.841], [6.586, 6.3, 8.433], [8.783, 1.105, 15.526], [7.691, 7.498, 8.498], [8.7, 6.684, 10.721], [1.378, 5.684, 6.837], [2.231, 2.363, 12.028], [4.987, 8.427, 11.645], [9.316, 2.354, 9.98], [0.476, 0.338, 10.864], [4.754, 1.205, 6.324], [3.985, 2.627, 6.661], [5.419, 1.79, 9.976], [6.737, 2.189, 13.442], [5.816, 10.239, 8.294], [1.142, 0.468, 6.106], [3.217, 3.46, 15.35], [9.658, 3.0, 8.546], [6.998, 9.928, 13.644], [2.437, 2.69, 6.112], [4.406, 5.617, 12.827], [10.167, 6.987, 8.292], [7.2, 6.268, 11.231], [2.879, 2.023, 10.588], [4.237, 8.706, 13.066], [7.506, 3.908, 5.198], [1.533, 8.397, 10.603], [5.931, 0.255, 9.847], [3.308, 9.922, 7.416], [0.666, 2.649, 11.862], [5.055, 7.336, 6.254], [0.546, 9.528, 9.965], [9.051, 7.516, 9.362], [6.374, 5.784, 9.926], [9.129, 1.258, 12.464], [9.545, 8.952, 9.841], [3.485, 4.942, 11.666], [1.452, 8.335, 6.512], [1.031, 9.946, 8.513], [2.59, 7.243, 10.188], [4.315, 4.178, 10.5], [5.306, 8.948, 6.03], [2.314, 5.859, 10.996], [7.403, 6.512, 14.306], [5.923, 6.235, 5.388], [10.247, 4.506, 8.698], [1.723, 9.815, 7.091], [6.281, 4.722, 5.96], [6.855, 5.044, 7.449], [4.933, 3.802, 6.032], [8.547, 2.899, 7.368], [9.44, 5.187, 6.295], [0.447, 2.175, 7.961], [0.943, 2.064, 6.391], [4.836, 10.209, 6.989], [3.756, 8.458, 14.589], [10.075, 1.632, 11.249], [8.726, 8.136, 18.662], [1.716, 9.692, 17.142], [1.726, 6.739, 22.728], [1.721, 9.181, 22.789], [10.476, 2.793, 22.366], [3.472, 6.788, 20.769], [5.222, 6.738, 22.726], [3.473, 1.541, 20.785], [3.472, 8.034, 22.358], [7.028, 1.825, 18.697], [11.347, 1.909, 15.13], [10.472, 9.513, 20.976], [5.697, 4.444, 15.168], [6.975, 2.793, 22.367], [5.144, 0.464, 19.071], [8.873, 9.716, 17.346], [9.072, 3.621, 14.693], [3.598, 6.801, 18.534], [6.97, 6.792, 20.768], [3.143, 0.812, 17.108], [1.725, 5.376, 21.251], [3.473, 4.259, 20.969], [8.724, 9.181, 22.791], [1.724, 3.938, 22.785], [8.928, 2.99, 19.208], [10.473, 8.037, 22.359], [1.734, 2.93, 18.752], [5.627, 8.33, 18.299], [8.656, 0.447, 19.088], [2.755, 1.299, 13.121], [5.136, 2.924, 18.378], [10.36, 6.712, 18.502], [5.223, 10.628, 21.267], [3.24, 8.661, 17.892], [10.476, 6.789, 20.772], [5.643, 4.606, 17.217], [8.724, 10.629, 21.269], [6.975, 4.264, 20.972], [8.725, 1.496, 22.744], [3.474, 2.791, 22.367], [1.723, 10.628, 21.268], [10.477, 4.259, 20.967], [8.727, 5.375, 21.248], [1.727, 1.494, 22.744], [5.221, 9.179, 22.787], [10.61, 1.769, 18.708], [5.225, 1.493, 22.742], [6.944, 6.032, 17.075], [5.271, 5.678, 19.12], [7.442, 3.503, 17.411], [1.734, 0.298, 19.151], [6.974, 9.517, 20.979], [8.727, 3.938, 22.782], [6.974, 1.545, 20.785], [6.973, 8.035, 22.358], [8.6, 5.474, 19.152], [7.429, 4.588, 14.022], [8.018, 8.803, 15.932], [5.223, 5.375, 21.25], [3.472, 9.514, 20.976], [10.867, 8.249, 17.316], [10.474, 1.54, 20.786], [3.919, 5.688, 16.896], [8.722, 6.741, 22.722], [3.032, 7.024, 14.771], [3.385, 1.909, 18.779], [1.768, 6.109, 19.008], [6.918, 0.394, 17.187], [5.223, 3.936, 22.783], [2.846, 1.591, 15.03], [4.946, 9.926, 17.218], [7.034, 7.053, 18.695], [10.568, 0.339, 17.228], [2.727, 9.584, 15.272], [6.971, 8.228, 14.575], [9.89, 2.87, 17.056], [3.825, 5.209, 14.708], [6.864, 0.942, 14.986], [9.925, 5.272, 17.255], [7.424, 0.795, 12.258], [5.176, 8.558, 15.473], [4.972, 0.845, 15.555], [2.749, 3.813, 12.571]]}, "run_times": ["melt and quench of 2 cells with the learned potential PET-MAD, 64 runs (155 atoms): 1,915 to 4,981 s each on 4 vCPUs (AMD EPYC, Intel Xeon).", "r²SCAN relaxation, 128 runs (155 atoms): 108 to 999 s each on 16 vCPUs (AMD EPYC, Intel Xeon).", "HSE06 single point, 4 runs (155 atoms): 549 to 798 s each on 16 vCPUs (AMD EPYC, Intel Xeon)."]}